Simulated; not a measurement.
{"formula": "Y5Al4", "space_group": "C2/m", "property": "relaxed structure and formation energy", "method": {"name": "r²SCAN", "program": "dft", "known_error": "On alloys and other crystals with few anions or none in our tests, it missed measured formation enthalpies by 0.05 eV per atom and volumes by 1.5% on average. Its competing phases and elements may have used any of our builds. Put on one zero, their energies agreed within 0.13 meV per atom in nine of ten, but about one magnetic run in fifty ended in another state."}, "notes": ["A learned potential took the relaxation's first steps, and DFT finished it. No distortion of lower symmetry was looked for, except any that an order of spins or orbitals brings, so the crystal may be unstable against one.", "The hull is built from a list of measured and predicted phases of these elements, in the same method. Most of those were relaxed by a learned potential and then loosely by DFT, which in a few left the potential's cell as it was.", "In our tests the cohesive energies of 22 transition metals missed by 0.4 eV per atom on average, and a compound carries its elements' errors in proportion.", "The states at the Fermi level are averaged over about 0.1 eV.", "A label such as Y1 counts that element's sites, in the structure's order.", "The formation energy is relative to hcp Y (ferromagnetic in r²SCAN, unlike the real metal; the moments lower that metal by about 40 meV per Y atom) and fcc Al.", "Our list of phases has no other structure of this formula, so none was compared."], "caution": "Some of these results are doubtful; see the notes after them.", "values": {"formation_energy_eV_per_atom": -0.415, "energy_above_hull_meV_per_atom": 20, "cohesive_energy_eV_per_atom": 4.3, "band_gap_eV": 0.0, "states_at_fermi_level_per_eV_per_atom": 0.51, "unenhanced_sommerfeld_coefficient_mJ_per_K2_per_mol_of_atoms": 1.2, "density_g_per_cm3": 3.89, "volume_Å3_per_atom": 26.21, "magnetic_order": "ferromagnetic", "kind_of_order_is_decided_in_this_method": true, "net_moment_μB_per_formula_unit": 1.3, "dimensions_of_bonding": 3, "is_polar": false, "nearest_neighbours_Å": {"Al–Al": 2.63, "Y–Al": 3.04}, "neighbours": {"Y1": "4 Al at 3.04 Å and 8 Y (4 at 3.51, 2 at 3.73 and 2 at 3.78 Å)", "Y2": "7 Al at 3.15 to 3.26 Å and 8 Y at 3.52 to 4.05 Å", "Y3": "6 Al at 3.09 to 3.32 Å and 4 Y (2 at 3.51, 1 at 3.52 and 1 at 3.78 Å)", "Al1": "2 Al at 2.63 and 2.65 Å (106° apart) and 7 Y at 3.09 to 3.26 Å", "Al2": "1 Al at 2.63 Å and 8 Y at 3.04 to 3.32 Å"}, "lowest_mixture_of_other_formulas": [{"formula": "Y3Al2", "space_group": "I4/mcm", "share_of_atoms": 0.556, "formation_energy_eV_per_atom": -0.4, "structure_is_by_analogy": true}, {"formula": "YAl", "space_group": "Pbcm", "share_of_atoms": 0.444, "formation_energy_eV_per_atom": -0.479, "structure_is_by_analogy": true}], "energy_above_that_mixture_meV_per_atom": 20}, "structure": {"cell": {"a": 10.913, "b": 4.598, "c": 10.236, "beta": 113.28}, "sites": [["Y", "2a", 0, 0, 0], ["Y", "4i", 0.0981, 0, 0.3927], ["Y", "4i", 0.2455, 0, 0.823], ["Al", "4i", 0.3846, 0, 0.3881], ["Al", "4i", 0.4459, 0, 0.1639]], "relaxed_in": "r²SCAN", "before_relaxation": {"source": "a calculated one from the Alexandria database", "space_group": "C2/m", "cell": {"a": 10.951, "b": 4.6, "c": 10.189, "beta": 113.58}, "sites": [["Y", "2a", 0, 0, 0], ["Y", "4i", 0.0986, 0, 0.3923], ["Y", "4i", 0.2462, 0, 0.8239], ["Al", "4i", 0.3824, 0, 0.3879], ["Al", "4i", 0.4463, 0, 0.1649]]}}, "notes_on_the_results": {"notes": ["The relaxed crystal is itself among the listed phases, one from Alexandria.", "DFT often gives a metal weak moments that the real one lacks, so this one's may not be real."]}, "run_times": {"relaxation_and_ground_state": ["The learned potential PET-MAD, first guess at the structure, which DFT may not use (9 atoms): 21 s on 4 vCPUs (AMD EPYC).", "r²SCAN single point, 2 runs (9 atoms): 11 s (144 k-points, light settings) and 18 s (50 k-points, spin-polarised) on 4 vCPUs (AMD EPYC).", "r²SCAN single point, 11 runs: from 7 s (9 atoms, 144 k-points, spin-polarised, light settings) to 27 s (9 atoms, 480 k-points, spin-polarised) on 16 vCPUs (AMD EPYC), summing to 2.1 min.", "r²SCAN relaxation, 2 runs (9 atoms): 10 s (192 k-points, 5 steps) and 26 s (200 k-points, spin-polarised, 6 steps) on 16 vCPUs (AMD EPYC).", "r²SCAN single point with band energies (9 atoms, 480 k-points, bands at 278 k-points, spin-polarised): 38 s on 16 vCPUs (AMD EPYC).", "Together these used 57 vCPU-minutes."]}}